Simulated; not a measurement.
{"formula": "YMgTiS4", "space_group": "Imma", "property": "Bader charges", "method": {"name": "r²SCAN, with Bader's analysis of the density", "program": "our DFT code", "known_error": "In our tests on over 100 crystals, our DFT code's and VASP's mean charges of an element differed by 0.01 e in the median, and by about 0.3 e at most, in perchlorates, where our DFT code's match a calculation with all the electrons."}, "notes": ["A Bader charge is not an oxidation state: in a salt it's usually smaller, and in an alloy it also counts how the atoms share the space.", "Our own script averages the atoms' charges, and gives any maximum of the density on a bond between two like atoms of a non-metal or metalloid to those atoms.", "The remaining notes are on the crystal's structure and ground state.", "r²SCAN can choose the wrong magnetic order, or give one to a crystal that really has none."], "caution": "The crystal's structure or ground state is in some doubt; see the notes after the results.", "structure": {"cell": {"a": 7.489, "b": 7.736, "c": 10.759}, "sites": [["Y", "4a", 0, 0, 0], ["Mg", "4e", 0, 0.25, 0.6274], ["Ti", "4c", 0.25, 0.25, 0.25], ["S", "8h", 0, 0.0245, 0.2524], ["S", "8i", 0.2495, 0.25, 0.0173]], "relaxed_in": "r²SCAN", "starting_structure": "a calculated one from the Materials Project"}, "values": {"mean_charges_e": {"Y": 2.03, "Mg": 1.68, "Ti": 1.75, "S": -1.37}, "mean_basin_volumes_Å3": {"Y": 14.0, "Mg": 6.7, "Ti": 10.2, "S": 31.2}}, "ground_state": {"method": "r²SCAN", "program": "our DFT code", "energy_above_hull_meV_per_atom": 69, "magnetic_order": "antiferromagnetic"}, "notes_on_the_results": {"notes": ["The remaining notes are on the crystal's structure and ground state.", "Calculated moments can open a gap as narrow as this crystal's in one that is really a metal, as r²SCAN's do in TaSe₂, though a real gap may also be wider."]}, "run_times": {"this_property": ["Our DFT code, r²SCAN single point with Bader charges (14 atoms, 5×5×5 k-mesh, spin-polarised): 29 s on 16 vCPUs (AMD EPYC)."]}}